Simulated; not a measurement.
{"formula": "Al4Sb3As", "space_group": "P-43m", "property": "point defect", "of": {"defect": "C on Sb's site"}, "method": {"name": "r²SCAN+rVV10 supercell at one k-point, searched from several starting structures in PBEsol, corrected for its size, and set against HSE06's band edges, with the energies of the states that are stable or nearly so from a larger supercell of 96 atoms", "program": "VASP 6.6.1, with our DFT code for the band edges and the permittivity, and pydefect 0.10.1 for the correction", "known_error": "Twenty-four acceptors' levels were 0.26 eV from measured ones on average, and mostly too deep; formation energies were 0.5 eV off for Schottky and Frenkel pairs, nearly all in halides, and a like calculation of neutral oxygen vacancies was 0.8 eV off; those tests had no larger supercell, with which 21 acceptors' error fell from 0.22 to 0.16 eV."}, "notes": ["Charges from +1 to −1 were calculated, in a supercell of 48 atoms whose images lie 10.5 Å apart. There, at one mean-value k-point, away from Γ, VASP relaxed eleven defect structures with PBEsol, and then, with r²SCAN+rVV10, the best at each charge that the defect held. A relaxation stops, often at its first step in the second functional, once it is predicted to gain under 4 meV more in the first or 8 meV in the second, and that gain is counted. One that runs out of steps may have up to 50 meV left. The size correction (after Kumagai and Oba) uses a static permittivity of 11.3.", "Only the nearest neighbours are listed, so longer bonds may be left out.", "The remaining notes are on the crystal's structure and ground state.", "Without spin–orbit coupling, a narrow gap in r²SCAN+rVV10 of a compound of Sb, Te, Hg or Tl can be too wide as well as too narrow.", "With spin–orbit coupling a gap in r²SCAN+rVV10 is usually too narrow, so it needn't be nearer the real one than the gap without."], "caution": "Some of these results are doubtful; see the notes after them.", "structure": {"cell": {"a": 6.035}, "sites": [["Al", "4e", 0.2402, 0.2402, 0.2402], ["Sb", "3c", 0, 0.5, 0.5], ["As", "1a", 0, 0, 0]], "relaxed_in": "r²SCAN+rVV10", "starting_structure": "an ordered model of a disordered alloy, made by putting other elements into a structure from the Materials Project or the Crystallography Open Database and relaxing it with the learned potential PET-OMat"}, "values": {"host_band_gap_eV": 1.42, "stable_charges": [0, -1], "transition_levels": [{"charges": "0/-1", "above_valence_band_eV": 0.06, "below_conduction_band_eV": 1.36, "kind": "shallow acceptor"}], "formation_energy_with_fermi_level_at_valence_band_top_eV": {"0": 2.0, "-1": 2.06}, "formation_energy_with_fermi_level_in_mid_gap_eV": 1.35, "growth_for_these_energies": {"favours_the_defect": "most", "chemical_potentials_from_elements_at_0_K_eV": {"C": 0.0, "Sb": -0.08}, "in_equilibrium_with": ["the phases into which the crystal would decompose, in its place", "elemental C", "solid AlAs from the Materials Project", "solid Al₄C₃ from the Materials Project"]}}, "ground_state": {"method": "r²SCAN+rVV10", "program": "our DFT code", "energy_above_hull_meV_per_atom": 25, "magnetic_order": "none"}, "notes_on_the_results": {"notes": ["Aligned by the mean electrostatic potential, HSE06's valence-band top lies 0.21 eV below r²SCAN+rVV10's, and its conduction-band bottom 0.08 eV above r²SCAN+rVV10's, whose gap is 1.13 eV with the supercell's settings. These values leave out spin–orbit coupling, which narrows the ground state's gap by 0.18 eV. Unless it is said below, a deep level stays put while those edges move, so its depth changes by that edge's shift.", "With r²SCAN+rVV10, VASP also relaxed the states that are stable or nearly so in a larger supercell, of 96 atoms whose images lie 14.8 Å apart, and corrected them likewise. That changed their energies by −0.03 eV at −1. The results include those changes, while the structures and any other state's energy are the first cell's. Counting from the valence-band top, the first cell alone gave (0/−1) shallow, about 0.059 eV from the valence-band top by a hydrogen-like model.", "The level (0/−1) is shallow: no deeper state of its hole was found by a search that began in PBEsol, and a hydrogen-like model with a calculated band mass of 0.56 free-electron masses binds it by roughly 0.059 eV.", "At a charge of −1, it has 4 Al at 2.03 Å, where Sb had 4 Al at 2.65 Å.", "These energies put the crystal 25 meV per atom above its competing phases of other formulas, which is within the functional's error, so it is taken as level with them, which narrows the chemical potentials' range or fixes them.", "With the Fermi level at the valence-band top, the formation energy is 4.67 eV at a charge of +1. By these runs that charge is never stable, and in a larger cell the defect may not keep it."]}, "run_times": {"this_property": ["Our DFT code, r²SCAN single point, 2 runs (8 atoms): 6 s (54 k-points) and 7 s (256 k-points) on 4 vCPUs (AMD EPYC).", "Our DFT code, r²SCAN single point with band energies, 3 runs (8 atoms): from 5 s (54 k-points, bands at 4 k-points) to 6 s (5×5×5 k-mesh, bands at 4 k-points) on 4 vCPUs (AMD EPYC), summing to 17 s.", "Our DFT code, HSE06 single point with band energies (8 atoms, 5×5×5 k-mesh, bands at 1 k-point): 32 s on 16 vCPUs (AMD EPYC).", "Our DFT code, r²SCAN DFPT Γ-point phonons, permittivity and Born charges with their ground state (8 atoms, 5×5×5 k-mesh, 5×5×5 k-mesh for the density and further k-points of its own for the field's response): 25 s on 16 vCPUs (AMD EPYC).", "pydefect, finite-size charge corrections, 10 runs: 2 s each on 4 vCPUs, summing to 20 s.", "Its runs, timed or not, include those on the perfect crystal, and any on an element, but not those behind its hull of competing phases."]}}